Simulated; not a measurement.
{"formula": "La2PtAl6Si4", "space_group": "R-3m", "property": "relaxed structure and formation energy", "method": {"name": "r²SCAN", "program": "dft", "known_error": "On alloys and other crystals with few anions or none in our tests, it missed measured formation enthalpies by 0.05 eV per atom and volumes by 1.5% on average. Its competing phases and elements may have used any of our builds. Put on one zero, their energies agreed within 0.13 meV per atom in nine of ten, but about one magnetic run in fifty ended in another state."}, "notes": ["A learned potential took the relaxation's first steps, and DFT finished it. No distortion of lower symmetry was looked for, except any that an order of spins or orbitals brings, so the crystal may be unstable against one.", "The values with spin–orbit coupling rest on a further run, with no atom moved. All the others leave it out.", "The hull is built from a list of measured and predicted phases of these elements, in the same method. Most of those were relaxed by a learned potential and then loosely by DFT, which in a few left the potential's cell as it was.", "In our tests the cohesive energies of 22 transition metals missed by 0.4 eV per atom on average, and a compound carries its elements' errors in proportion.", "The states at the Fermi level are averaged over about 0.1 eV.", "A label such as Al1 counts that element's sites, in the structure's order.", "The formation energy is relative to double hcp La, fcc Pt, fcc Al and diamond Si.", "Our list of phases has no other structure of this formula, so none was compared."], "values": {"formation_energy_eV_per_atom": -0.608, "energy_above_hull_meV_per_atom": 5, "cohesive_energy_eV_per_atom": 4.74, "band_gap_eV": 0.0, "states_at_fermi_level_per_eV_per_atom": 0.24, "unenhanced_sommerfeld_coefficient_mJ_per_K2_per_mol_of_atoms": 0.58, "density_g_per_cm3": 4.6, "volume_Å3_per_atom": 20.74, "magnetic_order": "none", "formation_energy_with_spin_orbit_eV_per_atom": -0.608, "band_gap_with_spin_orbit_eV": 0.0, "states_at_fermi_level_with_spin_orbit_per_eV_per_atom": 0.25, "dimensions_of_bonding": 3, "is_polar": false, "nearest_neighbours_Å": {"Al–Si": 2.51, "Pt–Al": 2.53, "La–Si": 3.07}, "neighbours": {"La": "6 Si (3 at 3.07 and 3 at 3.13 Å) and 6 Al (3 at 3.59 and 3 at 3.66 Å)", "Pt": "8 Al at 2.53 Å [cube]", "Al1": "1 Pt at 2.53 Å, 3 Si at 2.57 Å and 3 Al at 3.01 Å", "Al2": "4 Si (3 at 2.51 and 1 at 2.53 Å), 3 Al at 3.06 Å and 3 La at 3.59 Å", "Al3": "3 Pt at 2.53 Å, 1 Si at 2.64 Å and 6 Al (3 at 2.85 and 3 at 3.01 Å)", "Si1": "4 Al (3 at 2.51 and 1 at 2.53 Å) and 3 La at 3.13 Å", "Si2": "4 Al (3 at 2.57 and 1 at 2.64 Å) and 3 La at 3.07 Å"}, "lowest_mixture_of_other_formulas": [{"formula": "LaPtAl4Si2", "space_group": "P4/mmm", "share_of_atoms": 0.615, "formation_energy_eV_per_atom": -0.708, "structure_is_from": "our own calculations"}, {"formula": "LaAl2Si2", "space_group": "P-3m1", "share_of_atoms": 0.385, "formation_energy_eV_per_atom": -0.459, "structure_is_from": "the Materials Project"}], "energy_above_that_mixture_meV_per_atom": 5}, "structure": {"cell": {"a": 4.195, "c": 53.086}, "sites": [["La", "6c", 0, 0, 0.4326], ["Pt", "3a", 0, 0, 0], ["Al", "6c", 0, 0, 0.0476], ["Al", "6c", 0, 0, 0.1842], ["Al", "6c", 0, 0, 0.3193], ["Si", "6c", 0, 0, 0.1365], ["Si", "6c", 0, 0, 0.2695]], "relaxed_in": "r²SCAN", "before_relaxation": {"source": "a guess, made by putting other elements into another crystal's structure, and relaxing or resizing it with learned potentials", "space_group": "R-3m", "cell": {"a": 4.197, "c": 52.874}, "sites": [["La", "6c", 0, 0, 0.4326], ["Pt", "3a", 0, 0, 0], ["Al", "6c", 0, 0, 0.0481], ["Al", "6c", 0, 0, 0.1848], ["Al", "6c", 0, 0, 0.3188], ["Si", "6c", 0, 0, 0.1366], ["Si", "6c", 0, 0, 0.2697]]}}, "notes_on_the_results": {"notes": ["The relaxed crystal is itself among the listed phases, one built by analogy with a form of Gd₂PtAl₆Si₄.", "No moments survive from a start with parallel spins."]}, "run_times": {"relaxation_and_ground_state": ["The learned potential PET-MAD, first guess at the structure, which DFT may not use (13 atoms): 12 s on 4 vCPUs (AMD EPYC).", "r²SCAN single point, 4 runs (13 atoms): from 9 s (169 k-points, light settings) to 15 s (361 k-points) on 4 vCPUs (AMD EPYC), summing to 49 s.", "r²SCAN relaxation (13 atoms, 169 k-points, 5 steps): 13 s on 16 vCPUs (AMD EPYC).", "r²SCAN single point with band energies (13 atoms, 196 k-points, bands at 111 k-points): 11 s on 16 vCPUs (AMD EPYC).", "r²SCAN single point with density of states (13 atoms, 100 k-points, 800-point k-mesh for the density of states): 11 s on 16 vCPUs (AMD EPYC).", "r²SCAN+SOC single point with density of states (13 atoms, 100 k-points, 800-point k-mesh for the density of states): 21 s on 16 vCPUs (AMD EPYC).", "Together these used 19 vCPU-minutes."]}}